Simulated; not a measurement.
{"material": "amorphous SiO₂/largely crystalline HfO₂ with an oxide layer of 75% Ca and 25% Ra", "family": "dipole layers between amorphous silica and largely crystalline hafnia", "design": {"dopant": "Ca", "codopant": "Ra", "share": 25}, "added_cations_1e14_per_cm2": {"Ca": 5.44, "Ra": 1.81}, "method": "Learned potentials made this structure. NEP89 quenched the two films, and PET-MAD relaxed them, and then, with every mass set to 25 u, melted the middle of the stack at 5000 K, held it at 3200 K for 4.5 ps, cooled it to 1400 K in 9 ps and then to 100 K, and relaxed it. r²SCAN at 500 eV (PAW, Γ point, dipole correction) then relaxed it for up to 12 steps, towards 0.12 eV/Å. Atoms tagged 0 stayed where the potentials put them, and those tagged 2 moved as one body. The undoped stacks' and crystalline oxides' values were calculated beforehand in the DFT code, with the same PAW files. A threshold shift is the vacuum step of a blank, which is the same stack with a layer of HfO₂, less this stack's.", "check_against_measurements": "This method missed its check: for six elements, differences between mean shifts were 0.32 V off, where 0.25 was allowed and predicting no change gives 0.44. That supports a large change's direction, and not its size. The other quantities are unchecked. No measured shift was compared for Ca. No measured shift was compared for Ra.", "limits": "There is no silicon channel, gate metal or fixed charge, and the layer was put at the interface by hand. The potentials have no explicit long-range electrostatics. PET-MAD's energies favour large dipoles more than r²SCAN's do, so it probably exaggerates differences between layers. The slab's free faces can set its gap. The melt's height is fixed by an assumed volume for each oxide, which the added thickness mostly repeats.", "note": "This is one small glass. Its step scatters from glass to glass by 0.6 to 1.2 V, depending on the layer, so only the mean of many is a prediction. A state's shares are as the DFT code divides it among the atoms, and another division would give other shares.", "zero_of_the_shifts": "The blank only adds HfO₂ to HfO₂, which should shift nothing, yet its vacuum step lies 0.26 ± 0.05 V from that of the stack with no layer, for an unknown cause. So the zero of these shifts is unsure by about that much, and those from the blank were mostly more negative than the measured ones.", "threshold_shift_of_all_cells_V": {"mean": -1.107, "standard_error": 0.083, "cells": 127, "mean_from_the_stack_with_no_layer": -0.846}, "r2SCAN": {"vacuum_step_hafnia_less_silica_eV": -0.483, "slab_gap_eV": 4.258, "highest_filled_state_shares": {"Si": 0.0, "O": 0.96, "Hf": 0.04, "Ca": 0.0, "Ra": 0.0}, "lowest_empty_state_shares": {"Si": 0.15, "O": 0.66, "Hf": 0.06, "Ca": 0.12, "Ra": 0.02}, "threshold_shift_V": -1.538, "largest_force_left_eV_per_angstrom": 0.048, "dopants": {"Ca": {"effective_coordination_number": 4.18, "oxygen_bond_angstrom": 2.282, "share_of_its_oxygens_on_Si": 0.78, "share_of_its_oxygens_on_Hf": 0.28}, "Ra": {"effective_coordination_number": 6.45, "oxygen_bond_angstrom": 2.84, "share_of_its_oxygens_on_Si": 0.36, "share_of_its_oxygens_on_Hf": 0.71}}, "Si_O_Si_bridges": 41, "oxygens_on_one_Si": 14, "O_O_bonds": 0}, "structure_from_the_learned_potentials": {"cell_angstrom": [10.5, 10.5, 29.0], "elements": "Si O O Si O O Si O O O O O O O O O O O Si Si O Si O O O O Si Si O O Si O O Si Si O Si O Si Si O O O O Si Si O O O O O O O Si Si O O O Si Si Si O O Si O O O Si O O O Si O Hf Hf O Hf O O O Hf O O Hf O O O O O O Hf Hf Hf O O O O Hf O Hf Hf O O Hf Hf O O Hf O Hf Hf O Hf O Hf O Hf O O O O O Hf O O Hf O O O Hf O O O O O O O O O O O Hf O Hf Ca Ca Ra Ca Ra O Ca O O O O O O O Ca Ca", "tags": "1101100101110010011011110110010001000101000001111001001000110110100010101112221221122122211212112222111212211222211211112211221211212112212211121111111111111111", "positions_angstrom": [[2.724, 1.88, 11.908], [3.277, 6.662, 9.849], [6.627, 9.704, 5.472], [0.716, 3.996, 12.395], [7.36, 8.329, 17.595], [6.718, 4.893, 7.666], [4.509, 2.993, 8.379], [5.876, 2.96, 9.292], [7.6, 8.615, 7.763], [4.738, 2.485, 14.738], [6.061, 6.162, 11.272], [8.975, 9.637, 9.748], [5.556, 5.339, 5.328], [1.045, 4.351, 5.989], [4.119, 9.959, 9.994], [8.348, 3.036, 8.329], [1.243, 9.675, 5.602], [7.8, 4.611, 10.16], [1.157, 9.667, 12.194], [0.204, 8.68, 6.379], [5.952, 6.513, 13.967], [6.304, 8.194, 13.972], [2.1, 0.5, 12.551], [0.981, 9.43, 10.503], [4.457, 6.346, 7.448], [6.704, 1.468, 13.113], [6.412, 5.532, 12.782], [7.862, 9.688, 6.548], [9.864, 2.401, 6.292], [0.097, 3.147, 11.036], [4.021, 10.445, 8.488], [7.293, 3.114, 5.88], [2.915, 6.08, 5.355], [0.789, 2.351, 9.769], [3.371, 5.82, 8.511], [4.822, 3.277, 6.799], [7.117, 3.914, 8.909], [8.422, 7.135, 9.975], [1.555, 5.878, 6.245], [7.686, 6.028, 10.864], [3.652, 4.265, 8.928], [3.831, 10.454, 5.368], [1.917, 5.953, 7.826], [3.85, 1.557, 8.578], [6.113, 4.17, 6.327], [5.412, 2.415, 13.318], [6.525, 8.887, 10.231], [1.789, 8.22, 12.52], [4.359, 1.909, 12.089], [1.891, 1.73, 6.221], [5.171, 9.845, 7.506], [0.572, 5.547, 12.015], [8.015, 0.734, 7.037], [0.844, 2.901, 6.725], [6.455, 9.316, 16.677], [9.223, 9.119, 5.87], [2.683, 10.059, 7.653], [0.941, 3.118, 8.339], [10.497, 9.909, 9.301], [7.8, 8.595, 9.38], [2.395, 0.167, 6.166], [5.946, 4.026, 12.999], [7.881, 8.451, 13.959], [8.362, 2.306, 6.858], [2.224, 1.904, 10.376], [4.749, 7.971, 5.449], [0.517, 7.113, 5.987], [4.431, 6.442, 5.834], [8.058, 5.784, 12.467], [0.293, 8.938, 7.986], [0.064, 1.004, 9.206], [5.069, 9.499, 5.907], [7.354, 0.075, 16.296], [6.473, 1.994, 19.497], [9.024, 0.527, 17.676], [3.638, 9.104, 21.852], [4.756, 7.355, 22.141], [6.121, 0.352, 23.614], [2.678, 10.048, 16.858], [3.637, 5.609, 21.853], [4.754, 0.354, 22.138], [10.356, 2.146, 18.017], [5.689, 8.561, 15.464], [7.419, 9.098, 23.242], [3.638, 2.106, 21.851], [10.262, 7.347, 20.068], [8.889, 5.601, 21.853], [6.165, 2.098, 21.655], [8.564, 0.348, 23.664], [10.378, 5.686, 18.066], [8.918, 7.255, 18.44], [2.171, 9.102, 23.246], [1.174, 5.751, 19.587], [3.314, 3.856, 23.665], [2.072, 7.458, 18.975], [9.924, 0.531, 15.93], [8.563, 3.846, 23.663], [4.753, 3.857, 22.139], [8.568, 7.35, 23.67], [7.416, 2.097, 23.24], [3.749, 0.446, 18.268], [5.059, 7.329, 19.952], [2.265, 4.046, 19.562], [2.168, 2.104, 23.241], [0.494, 4.773, 15.75], [0.872, 3.855, 23.615], [8.89, 9.098, 21.852], [0.924, 9.134, 19.546], [5.034, 5.246, 17.765], [10.008, 7.35, 22.144], [10.004, 3.849, 22.14], [0.919, 9.093, 21.662], [7.419, 5.599, 23.242], [10.291, 0.417, 19.979], [6.318, 8.973, 19.583], [3.32, 7.357, 23.672], [1.118, 2.06, 19.547], [4.914, 3.898, 19.984], [5.249, 9.534, 17.779], [5.021, 0.311, 20.012], [6.167, 9.096, 21.658], [6.126, 7.35, 23.615], [3.678, 3.8, 18.173], [7.81, 2.261, 17.87], [6.122, 3.853, 23.613], [2.168, 5.605, 23.245], [2.28, 0.178, 19.626], [0.915, 2.098, 21.657], [9.26, 4.071, 16.355], [9.02, 3.872, 18.394], [6.166, 5.6, 21.657], [5.417, 8.913, 12.866], [0.916, 5.598, 21.659], [10.295, 3.833, 20.017], [5.035, 2.146, 18.012], [3.314, 0.356, 23.664], [8.888, 2.097, 21.849], [0.526, 6.626, 15.288], [0.877, 7.349, 23.62], [0.873, 0.354, 23.614], [7.506, 0.164, 19.287], [6.208, 5.563, 19.498], [2.504, 2.056, 17.928], [10.004, 0.349, 22.14], [10.011, 7.422, 13.479], [1.481, 1.211, 15.961], [2.992, 7.498, 16.36], [5.86, 0.175, 11.401], [6.58, 3.865, 15.949], [2.298, 4.536, 16.703], [8.537, 0.181, 14.19], [7.772, 5.579, 18.053], [10.233, 9.798, 12.907], [9.986, 9.07, 18.095], [7.453, 3.808, 19.782], [2.21, 3.274, 12.55], [7.612, 7.374, 19.916], [0.226, 3.811, 13.958], [4.566, 8.001, 10.986], [1.26, 7.024, 10.573]]}, "structure_after_r2SCAN": {"cell_angstrom": [10.5, 10.5, 29.0], "elements": "Si O O Si O O Si O O O O O O O O O O O Si Si O Si O O O O Si Si O O Si O O Si Si O Si O Si Si O O O O Si Si O O O O O O O Si Si O O O Si Si Si O O Si O O O Si O O O Si O Hf Hf O Hf O O O Hf O O Hf O O O O O O Hf Hf Hf O O O O Hf O Hf Hf O O Hf Hf O O Hf O Hf Hf O Hf O Hf O Hf O O O O O Hf O O Hf O O O Hf O O O O O O O O O O O Hf O Hf Ca Ca Ra Ca Ra O Ca O O O O O O O Ca Ca", "tags": "1101100101110010011011110110010001000101000001111001001000110110100010101112221221122122211212112222111212211222211211112211221211212112212211121111111111111111", "positions_angstrom": [[2.666, 1.901, 11.869], [3.259, 6.66, 9.841], [6.627, 9.704, 5.472], [0.614, 3.988, 12.37], [6.836, 8.435, 17.485], [6.718, 4.893, 7.666], [4.509, 2.993, 8.379], [5.881, 2.953, 9.283], [7.6, 8.615, 7.763], [4.578, 2.427, 14.549], [5.945, 6.151, 11.11], [8.928, 9.64, 9.748], [5.556, 5.339, 5.328], [1.045, 4.351, 5.989], [4.078, 9.972, 9.987], [8.348, 3.036, 8.329], [1.243, 9.675, 5.602], [7.798, 4.616, 10.154], [1.27, 9.6, 12.174], [0.204, 8.68, 6.379], [5.683, 6.614, 13.759], [6.107, 8.271, 13.884], [2.036, 0.54, 12.543], [0.92, 9.425, 10.5], [4.457, 6.346, 7.448], [6.663, 1.546, 12.948], [6.224, 5.581, 12.656], [7.862, 9.688, 6.548], [9.864, 2.401, 6.292], [0.01, 3.112, 11.014], [4.021, 10.445, 8.488], [7.293, 3.114, 5.88], [2.915, 6.08, 5.355], [0.727, 2.337, 9.752], [3.371, 5.82, 8.511], [4.822, 3.277, 6.799], [7.117, 3.914, 8.909], [8.376, 7.137, 9.94], [1.555, 5.878, 6.245], [7.587, 6.048, 10.802], [3.652, 4.265, 8.928], [3.831, 10.454, 5.368], [1.917, 5.953, 7.826], [3.85, 1.557, 8.578], [6.113, 4.17, 6.327], [5.335, 2.426, 13.178], [6.459, 8.866, 10.2], [2.188, 8.285, 12.285], [4.3, 1.949, 11.932], [1.891, 1.73, 6.221], [5.171, 9.845, 7.506], [0.469, 5.537, 11.966], [8.015, 0.734, 7.037], [0.844, 2.901, 6.725], [6.038, 9.455, 16.517], [9.223, 9.119, 5.87], [2.683, 10.059, 7.653], [0.941, 3.118, 8.339], [10.453, 9.903, 9.3], [7.75, 8.597, 9.38], [2.395, 0.167, 6.166], [5.795, 4.076, 12.904], [7.693, 8.442, 13.981], [8.362, 2.306, 6.858], [2.157, 1.885, 10.342], [4.749, 7.971, 5.449], [0.517, 7.113, 5.987], [4.431, 6.442, 5.834], [7.885, 5.859, 12.425], [0.293, 8.938, 7.986], [0.002, 0.998, 9.166], [5.069, 9.499, 5.907], [7.032, 0.131, 16.118], [5.983, 2.119, 19.301], [8.614, 0.696, 17.566], [3.104, 9.266, 21.657], [4.222, 7.517, 21.946], [5.586, 0.514, 23.418], [2.272, 10.198, 16.619], [3.103, 5.771, 21.658], [4.219, 0.516, 21.943], [9.877, 2.384, 17.837], [5.358, 8.62, 15.303], [6.885, 9.26, 23.047], [3.104, 2.268, 21.656], [9.755, 7.475, 19.883], [8.354, 5.763, 21.658], [5.631, 2.26, 21.46], [8.029, 0.51, 23.468], [9.875, 5.813, 17.864], [8.408, 7.391, 18.288], [1.636, 9.264, 23.05], [0.662, 5.881, 19.396], [2.78, 4.018, 23.47], [1.56, 7.6, 18.817], [9.591, 0.677, 15.84], [8.029, 4.009, 23.467], [4.219, 4.019, 21.944], [8.034, 7.512, 23.474], [6.882, 2.26, 23.044], [3.253, 0.609, 18.048], [4.543, 7.51, 19.759], [1.744, 4.158, 19.439], [1.634, 2.267, 23.046], [0.062, 4.869, 15.701], [0.338, 4.017, 23.42], [8.356, 9.26, 21.657], [0.428, 9.257, 19.351], [4.495, 5.461, 17.63], [9.473, 7.512, 21.949], [9.469, 4.012, 21.944], [0.385, 9.255, 21.466], [6.884, 5.761, 23.047], [9.764, 0.589, 19.724], [5.812, 9.128, 19.4], [2.786, 7.519, 23.476], [0.631, 2.229, 19.347], [4.386, 4.084, 19.821], [4.809, 9.755, 17.553], [4.508, 0.461, 19.813], [5.632, 9.258, 21.462], [5.592, 7.512, 23.42], [3.199, 3.954, 18.07], [7.339, 2.376, 17.705], [5.588, 4.015, 23.418], [1.634, 5.767, 23.05], [1.756, 0.318, 19.388], [0.381, 2.26, 21.462], [8.742, 4.252, 16.142], [8.496, 4.026, 18.208], [5.632, 5.762, 21.462], [5.419, 9.118, 12.742], [0.382, 5.761, 21.464], [9.758, 4.02, 19.835], [4.557, 2.324, 17.832], [2.78, 0.518, 23.468], [8.353, 2.259, 21.654], [0.173, 6.668, 15.129], [0.342, 7.511, 23.425], [0.338, 0.516, 23.419], [7.021, 0.305, 19.127], [5.7, 5.743, 19.317], [2.025, 2.224, 17.714], [9.47, 0.511, 21.944], [9.65, 7.393, 13.39], [1.138, 1.301, 15.622], [2.691, 7.561, 16.248], [5.868, 0.256, 11.236], [6.081, 4.089, 15.849], [1.84, 4.787, 16.694], [8.328, 0.186, 14.122], [7.255, 5.737, 17.89], [10.373, 9.552, 12.969], [9.472, 9.189, 17.925], [6.918, 3.952, 19.581], [2.121, 3.289, 12.508], [7.108, 7.524, 19.776], [0.083, 3.779, 13.911], [4.368, 8.071, 11.091], [1.245, 7.011, 10.554]]}, "run_times": ["melt and quench of 2 cells with the learned potential PET-MAD, 64 runs (160 atoms): 3,443 to 6,582 s each on 4 vCPUs (AMD EPYC, Intel Xeon).", "r²SCAN relaxation, 127 runs (160 atoms): 231 to 2,718 s each on 16 vCPUs (AMD EPYC, Intel Xeon).", "HSE06 single point, 4 runs (160 atoms): 812 to 946 s each on 16 vCPUs (Intel Xeon)."]}